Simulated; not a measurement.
{"formula": "LiCaUS4", "space_group": "Imma", "property": "orbital make-up of the electronic states", "method": {"name": "r²SCAN+rVV10, with Löwdin's projections of the states", "program": "our DFT code", "known_error": "In our tests on 61 crystals, our DFT code and VASP agreed within 0.05 eV on a centre and 1 point on a share nine times in ten, but another choice of orbitals often changes a share by 10 to 60% of itself, and typically moves a centre by 0.1 eV, or by 0.3 for an early metal's d and 0.7 for a metal's p."}, "notes": ["Our DFT code projects the states on free atoms' orbitals, made orthogonal by Löwdin's method, and our own script averages over energy, so counts and shares are approximate.", "A shell's centre is the mean energy of the middle 80% of its filled states, over all its element's atoms, and its marks are the means around their 10% and 90% points. Its count includes its share of the bonds, so a formally empty shell has one too.", "Energies are from the valence-band top, and states are counted down to −12 eV, or −17 for U 6d and S 3p. A shell may have gaps between its marks, so its centre is a mean and needn't be a level. Weight in a distant band can pull a mark far out, and the centre too.", "In reality the 5f states of U are much changed by spin–orbit coupling and by correlation, which are left out, so their figures are only a rough guide.", "The shares of the highest filled and the lowest empty state are means over any states that are degenerate with them. Those within 0.3 eV can differ, since a flatter band nearby can outweigh that state.", "The rest of the states lies in shells that aren't named, such as most elements' outer s, or in no orbital, as between the atoms. Most metals' empty p shells aren't projected on, so their neighbours' counts and shares take in part of that weight.", "The empty d shell of Ca is projected on for the shares, and not for the counts.", "The d shells of Ca and U are wide enough to take in part of the neighbours' states, so their weight in the filled states can be too high.", "The remaining notes are on the crystal's structure and ground state.", "A partly filled 5f shell has several states in r²SCAN, and a calculation can end in one that is up to 0.1 eV per atom above the lowest, with another gap and another ranking of the magnetic orders.", "The ground state's moments on uranium are the spins alone, without the orbital moments that spin–orbit coupling brings. The real moments on uranium, and their order, may be quite different, or they may vanish.", "r²SCAN puts the filled 5f levels of uranium too high and the empty ones too low, so the real gap may be much wider than r²SCAN's.", "With spin–orbit coupling a gap in r²SCAN+rVV10 is usually too narrow, so it needn't be nearer the real one than the gap without.", "r²SCAN+rVV10 can choose the wrong magnetic order, or give one to a crystal that really has none."], "values": {"filled_shells": {"U 6d": {"electrons_per_atom": 2.6, "centre_eV": null, "lower_mark_eV": null, "upper_mark_eV": -1.7}, "U 5f": {"electrons_per_atom": 2.8, "centre_eV": -0.85, "lower_mark_eV": -2.1, "upper_mark_eV": 0.0}, "S 3p": {"electrons_per_atom": 4.7, "centre_eV": -1.8, "lower_mark_eV": -3.0, "upper_mark_eV": -0.9}}, "shares_within_0.3_eV_of_the_valence_band_top_percent": {"U 5f": 98, "S 3p": 1}, "shares_within_0.3_eV_of_the_conduction_band_bottom_percent": {"U 5f": 86, "S 3p": 8, "U 6d": 3, "Ca 3d": 1, "the rest": 2}, "shares_of_the_highest_filled_state_percent": {"U 5f": 99, "S 3p": 1}, "shares_of_the_lowest_empty_state_percent": {"U 5f": 80, "U 6d": 9, "S 3p": 7, "Ca 3d": 1, "the rest": 3}}, "structure": {"cell": {"a": 7.817, "b": 8.06, "c": 11.057}, "sites": [["Li", "4e", 0, 0.25, 0.645], ["Ca", "4c", 0.25, 0.25, 0.25], ["U", "4a", 0, 0, 0], ["S", "8h", 0, 0.0051, 0.2305], ["S", "8i", 0.2257, 0.25, 0.9959]], "relaxed_in": "r²SCAN+rVV10", "starting_structure": "a calculated one from the Alexandria database"}, "ground_state": {"method": "r²SCAN+rVV10", "program": "our DFT code", "energy_above_hull_meV_per_atom": 61, "magnetic_order": "antiferromagnetic"}, "notes_on_the_results": {"notes": ["Part of U 6d lies far down, among the s bands, which pull its lower mark down to −11.7 eV, and can pull its centre too, which comes out at −4.21 eV, so neither is given as a value."]}, "run_times": {"this_property": ["Our DFT code, r²SCAN+rVV10 single point with density of states, 2 runs (28 atoms, 36 k-points, 245-point k-mesh for the density of states, spin-polarised): 1.8 to 2.1 min each on 16 vCPUs (Intel Xeon).", "Of these, the runs added for the analysis of the shells (methods run: r²SCAN+rVV10) used 33 vCPU-minutes.", "Of these, the runs added for the analysis of the band edges (methods run: r²SCAN+rVV10) used 29 vCPU-minutes.", "A calculation may also rest on runs that weren't added for it."]}}